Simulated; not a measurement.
{"material": "amorphous Si₆₅Zr₂₀Al₁₅ oxide", "family": "silicate glasses and oxynitrides", "design": {"base": "Si", "second": "Al", "second_percent": 15, "third": "Zr", "third_percent": 20, "fourth": null, "fourth_percent": 0, "nitrogen": 0}, "nominal_atomic_percent": {"Al": 5.13, "O": 65.81, "Si": 22.22, "Zr": 6.84}, "method": "One cell of this glass, which learned potentials quenched from the melt and DFT then relaxed. One cell's values scatter about the glass's. Springs kept the hot anions from pairing. So fast a quench leaves more disorder than a real glass has, and the composition may really crystallise or unmix. VASP then calculated the cells in r²SCAN+rVV10 at one k-point, without spin. A cell counts as relaxed if no force is over 0.15 eV/Å. A learned potential proposes how the ions follow a strain or a field, and directions in which it slides are pinned. That can leave one cell's modulus a fifth too high. The moduli are Voigt's averages, an upper bound. Neighbours are counted within 1.32 times the cation's usual distance to its three nearest anions, and their means are over the cations. The mean bond length averages each kind of bond's median. The formation energy is from the elements' crystals and molecules, whose runs had their own cutoff and k-meshes, with no correction. The electrons' responses are plain r²SCAN's. The spectrum is of independent electrons on a finer mesh, with the empty bands raised by HSE06's shift. Tauc's line is fitted where α is 30,000 to 200,000 per cm, and no gap is given where it ends well below the cells' lowest transitions. The index is at 633 nm, from ε∞ in a finite field, with that spectrum's dispersion.", "check_against_measurements": {"summary": "Against measurements on dense films and bulk glasses of oxides and oxynitrides, this method's mean error, and its root-mean-square error in a change, were: density 1% low and 5% (45 cases); Young's modulus 18% low and 21% (29 cases); index 1% high and 3% (34 cases); dielectric constant κ 3% low and 37% (76 cases); Tauc gap 13% low and 23% (31 cases, and 1 with no value). Over amorphous materials of all sorts, they were 1% high and 2% for 50 bond lengths, and 1% high and 13% for 53 coordination numbers. No formation energy or thermal conductivity was compared.", "properties": {"density": {"bar": "met", "least_change_taken_as_resolved": "12%"}, "Young's modulus": {"bar": "missed, with an error in a change of 21% (23% among films), against a bar of 11% and 64% for predicting no change", "least_change_taken_as_resolved": "26%"}, "refractive index": {"bar": "missed, with an error in a change of 4.1% among films, against a bar of 3.5% and 19% for predicting no change", "least_change_taken_as_resolved": "7%"}, "dielectric constant κ": {"bar": "missed, with an error in a change of 37% (45% among films), against a bar of 15% and 90% for predicting no change", "least_change_taken_as_resolved": "57%"}, "Tauc gap": {"bar": "missed, with an error in a change of 23%, against a bar of 9% and 39% for predicting no change", "least_change_taken_as_resolved": "26%"}, "mean bond length": {"bar": "missed, with an error in a change of 2.7% among films, against a bar of 2% and 22% for predicting no change", "least_change_taken_as_resolved": "4%"}, "mean coordination number": {"bar": "missed, with an error in a change of 13% (15% among films), against a bar of 10% and 69% for predicting no change", "least_change_taken_as_resolved": "17%"}}}, "atoms_in_the_cell": {"Al": 6, "O": 65, "Si": 22, "Zr": 6}, "density_g_per_cm3": 2.784, "youngs_modulus_gpa": 70.738, "mean_coordination": 4.412, "mean_bond_length_angstrom": 1.782, "formation_energy_ev_per_atom": -3.073, "bulk_modulus_gpa": 42.754, "shear_modulus_gpa": 28.89, "failures": [], "structure_from_the_learned_potential": {"cubic_cell_side_angstrom": 11.243, "positions_angstrom": {"Al": [[1.338, 2.087, 10.695], [2.958, 6.792, 0.133], [10.173, 6.616, 0.524], [5.066, 10.644, 9.472], [0.124, 4.095, 5.01], [2.155, 10.999, 8.224]], "O": [[10.646, 5.682, 5.591], [4.108, 9.839, 10.667], [7.28, 11.108, 6.702], [1.488, 10.842, 2.36], [9.713, 3.942, 4.117], [7.615, 5.922, 6.645], [10.707, 9.253, 3.836], [5.29, 2.47, 0.674], [4.173, 0.792, 6.112], [2.685, 2.464, 0.423], [4.024, 3.474, 5.106], [10.802, 7.151, 2.11], [3.898, 0.471, 8.581], [6.654, 5.354, 0.576], [0.711, 0.755, 4.358], [5.261, 9.681, 5.639], [6.631, 3.824, 5.655], [2.111, 8.412, 0.55], [1.121, 0.572, 6.926], [0.102, 6.037, 10.671], [8.005, 3.427, 8.394], [10.313, 2.171, 8.53], [7.433, 8.543, 6.612], [9.36, 8.007, 11.183], [9.725, 7.401, 7.202], [5.892, 5.485, 9.271], [8.188, 1.49, 4.743], [2.009, 9.43, 9.154], [7.149, 0.81, 1.359], [1.016, 3.637, 9.794], [3.646, 5.844, 6.778], [8.47, 1.786, 10.486], [3.079, 1.594, 3.435], [2.963, 10.426, 4.41], [10.755, 10.005, 1.087], [6.342, 0.325, 10.095], [9.922, 0.084, 6.055], [7.541, 3.289, 1.948], [3.129, 5.54, 4.19], [8.848, 7.553, 4.636], [2.329, 5.963, 1.565], [1.086, 7.211, 7.099], [2.679, 6.797, 9.586], [8.485, 10.451, 11.157], [9.699, 4.082, 10.201], [4.149, 4.623, 11.075], [5.463, 2.635, 7.797], [1.477, 1.172, 9.213], [5.636, 9.563, 8.228], [4.704, 7.029, 0.048], [2.917, 2.666, 7.546], [11.063, 5.132, 8.129], [3.901, 3.772, 2.385], [8.222, 10.142, 4.502], [9.229, 5.372, 1.373], [7.689, 5.394, 3.245], [0.136, 1.465, 0.647], [8.622, 8.971, 2.255], [1.624, 4.26, 5.975], [1.773, 7.485, 3.636], [0.638, 5.016, 3.453], [2.95, 9.736, 6.945], [1.745, 10.896, 11.18], [5.721, 2.229, 3.322], [11.079, 2.543, 5.934]], "Si": [[2.0, 5.928, 3.127], [0.017, 0.919, 5.802], [4.208, 1.721, 7.5], [3.917, 3.357, 0.795], [9.103, 2.781, 9.368], [8.379, 0.13, 5.544], [2.116, 0.351, 3.697], [7.696, 4.92, 1.673], [2.547, 9.576, 10.698], [5.4, 5.685, 10.781], [4.154, 2.797, 3.653], [6.393, 9.731, 6.839], [11.087, 4.774, 9.748], [9.111, 9.033, 3.809], [8.34, 7.279, 6.346], [9.22, 9.348, 0.774], [10.964, 6.373, 7.037], [3.13, 4.801, 5.634], [6.37, 2.129, 1.78], [7.589, 0.544, 11.018], [0.596, 11.241, 0.981], [3.848, 10.461, 5.796]], "Zr": [[9.788, 5.878, 3.524], [7.717, 3.324, 4.274], [6.524, 4.375, 7.649], [2.828, 7.535, 7.86], [0.962, 2.667, 7.825], [0.849, 8.673, 2.506]]}}, "structure_relaxed_by_dft": {"cubic_cell_side_angstrom": 11.218, "positions_angstrom": {"Al": [[1.331, 2.083, 10.671], [2.941, 6.778, 0.144], [10.17, 6.592, 0.53], [5.048, 10.602, 9.447], [0.118, 4.087, 5.006], [2.143, 10.975, 8.203]], "O": [[10.633, 5.69, 5.576], [4.093, 9.811, 10.649], [7.237, 11.061, 6.708], [1.469, 10.83, 2.345], [9.681, 3.94, 4.131], [7.655, 5.887, 6.625], [10.684, 9.269, 3.816], [5.285, 2.459, 0.662], [4.168, 0.783, 6.087], [2.671, 2.458, 0.435], [3.99, 3.443, 5.103], [10.784, 7.135, 2.113], [3.895, 0.458, 8.554], [6.644, 5.342, 0.562], [0.688, 0.754, 4.35], [5.237, 9.64, 5.611], [6.556, 3.858, 5.618], [2.094, 8.392, 0.558], [1.117, 0.57, 6.91], [0.146, 6.023, 10.668], [8.001, 3.428, 8.354], [10.304, 2.164, 8.514], [7.397, 8.495, 6.592], [9.345, 7.965, 11.143], [9.725, 7.424, 7.19], [5.875, 5.496, 9.235], [8.144, 1.506, 4.772], [1.997, 9.404, 9.131], [7.148, 0.8, 1.354], [1.027, 3.632, 9.767], [3.673, 5.819, 6.784], [8.443, 1.795, 10.458], [3.053, 1.595, 3.414], [2.936, 10.394, 4.39], [10.728, 9.964, 1.079], [6.329, 0.302, 10.066], [9.878, 0.085, 6.071], [7.511, 3.288, 1.96], [3.139, 5.533, 4.196], [8.847, 7.549, 4.625], [2.328, 5.948, 1.574], [1.118, 7.204, 7.077], [2.694, 6.789, 9.572], [8.48, 10.424, 11.113], [9.69, 4.085, 10.173], [4.142, 4.607, 11.033], [5.476, 2.615, 7.777], [1.487, 1.176, 9.188], [5.584, 9.493, 8.209], [4.688, 7.017, 0.077], [2.929, 2.666, 7.518], [11.04, 5.145, 8.112], [3.912, 3.77, 2.378], [8.19, 10.132, 4.489], [9.225, 5.344, 1.363], [7.686, 5.408, 3.231], [0.115, 1.465, 0.628], [8.593, 8.948, 2.239], [1.614, 4.269, 5.98], [1.728, 7.449, 3.668], [0.645, 4.974, 3.447], [2.933, 9.718, 6.926], [1.732, 10.873, 11.15], [5.7, 2.195, 3.318], [11.051, 2.542, 5.928]], "Si": [[1.997, 5.903, 3.136], [11.217, 0.915, 5.798], [4.214, 1.712, 7.478], [3.912, 3.349, 0.787], [9.09, 2.784, 9.341], [8.336, 0.131, 5.552], [2.09, 0.354, 3.683], [7.687, 4.917, 1.661], [2.53, 9.549, 10.676], [5.385, 5.684, 10.753], [4.14, 2.783, 3.646], [6.356, 9.679, 6.823], [11.082, 4.778, 9.726], [9.09, 9.028, 3.791], [8.347, 7.264, 6.326], [9.2, 9.309, 0.755], [10.959, 6.385, 7.019], [3.13, 4.788, 5.64], [6.356, 2.112, 1.778], [7.579, 0.538, 10.984], [0.574, 11.215, 0.968], [3.83, 10.429, 5.772]], "Zr": [[9.774, 5.871, 3.52], [7.683, 3.332, 4.268], [6.506, 4.378, 7.62], [2.859, 7.536, 7.846], [0.974, 2.674, 7.804], [0.866, 8.66, 2.512]]}}, "run_times": ["melt and quench on the learned potential PET-MAD-S 1.6 (with VASP's single points, to correct its pressure), 6 runs (99 to 102 atoms): 3,704 to 4,798 s each on 4 vCPUs (AMD EPYC, Intel Xeon).", "r²SCAN+rVV10 relaxation in VASP, 6 runs (99 to 102 atoms): 413 to 755 s each on 16 vCPUs (AMD EPYC, Intel Xeon).", "r²SCAN response to a field in VASP, 4 runs (100 to 102 atoms): 1,887 to 3,103 s each on 16 vCPUs (AMD EPYC).", "r²SCAN+rVV10 force constants in VASP, 4 runs (100 to 102 atoms): 625 to 980 s each on 16 vCPUs (AMD EPYC, Intel Xeon).", "r²SCAN+rVV10 elastic constants in VASP, 3 runs (99 to 102 atoms): 848 to 1,221 s each on 16 vCPUs (AMD EPYC).", "HSE06 levels in VASP, 4 runs (100 to 102 atoms): 187 to 243 s each on 16 vCPUs (AMD EPYC).", "r²SCAN optical spectrum in VASP, 4 runs (100 to 102 atoms): 669 to 919 s each on 16 vCPUs (AMD EPYC).", "r²SCAN response to a field in VASP (again, by damped steps, as the Born charges had missed their sum rule), 2 runs (100 atoms): 1,781 to 2,080 s each on 16 vCPUs (AMD EPYC).", "r²SCAN+rVV10 elastic constants in VASP, with no result, 3 runs: 1,124 to 1,208 s each on 16 vCPUs (AMD EPYC)."]}